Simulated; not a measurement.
{"fragment": "MoF6", "formula": "MoF6", "covered_by": "Cl*, 10 in the cell, or 7.4 a nm²", "face": "Mo₃Si(110)", "about": "Part of a network of reactions for the thermal atomic layer deposition of Mo3Si on itself. The slab was cut from the crystal at rev-vdW-DF2's lattice (a = 4.891 Å), and is 6.7 Å thick, with its lowest 44% of atoms held and Si outermost. In rev-vdW-DF2 it had the lowest surface energy of 15 endings of 5 low-index faces that aren't polar, each in its smallest cell, at chemical potentials midway between those of the film's equilibria with its two neighbouring solids. In rev-vdW-DF2's tests of this slab with Cl, CO and an adatom, a finer k-mesh than the energies' moved an energy of adsorption by up to 0.008 eV (0.5%), a wider cell (where the site was the same) by 0.005 eV (0.3%), and more held layers by 0.05 eV (3.1%), where the percentages are of those energies' mean size.", "method": "Plane-wave PAW DFT in our DFT code. rev-vdW-DF2 made the structures and vibrations, from starts that learned potentials proposed, and r²SCAN+rVV10, optB88-vdW and RPBE are single points on those structures. optB88-vdW is close kin to rev-vdW-DF2, so their agreement shows little. RPBE has no dispersion, so it binds large fragments too weakly, to the slab and to each other. A star marks what is adsorbed. Energies are electronic, with no zero-point energy unless they say so. PET-MAD ran with D3 dispersion. The slab is Mo48Si24, with its lowest 32 atoms held, in a cell of 1.35 nm² by 27.5 Å, with a dipole correction. Its k-mesh is 2×2 shifted for structures and 3×3 shifted for energies, which are extrapolated from a Gaussian smearing of 0.2 eV. Each energy had a search for lower electronic states. rev-vdW-DF2's also tested for a magnet, and the other methods have spin only where it found one. In a bond or a structure the slab's atoms are marked (s) and the layer's (l), and z is from the slab's highest atom under the layer alone. Atoms count as bonded within 1.22 times the sum of their covalent radii plus 0.1 Å, and hollows of different stacking aren't told apart. Wavenumbers are with the slab held still, so by the reduced mass the stretch of a bond to one of its atoms is too low, by up to about half where that atom is much the lighter. The layer is held still too, so the stretch of a heavy atom's bond to one of its light atoms can be several times too low. The layer's copies are spectators, and whatever the equation names is added to them. Every structure has that same count, which stay whole on the slab but are arranged anew, and its energy is taken against the layer alone, as its own search arranged it, which needn't be the lowest way. What is added can squeeze the spectators into the rest of a small cell, which can cost more than on a wide face at this coverage. Only a metal atom that is added, bare or in a complex, may bond to spectators, and not if one of its ligands is their like. Any other bond to one counts as another species, and so as another step. Whether such a layer would form, or last at a process's temperature, isn't tested here.", "the_layer_alone_in_rev-vdW-DF2": {"copies_by_their_bonds": {"Cl to 1 Mo and 1 Si": 6, "Cl to 1 Mo": 2, "Cl to 1 Si": 2}}, "known_errors": ["Against 9 binding energies of H, O and small molecules on Ru, Rh and Ir, derived from measurements, the mean absolute error was 0.33 eV (29% of the mean size) in rev-vdW-DF2, 0.49 (43%) in r²SCAN+rVV10, 0.33 (29%) in optB88-vdW and 0.29 (25%) in RPBE. In rev-vdW-DF2, all of them were too strong. RPBE's error is mostly that of NH₃ and two alkanes, which it binds too weakly or not at all. In rev-vdW-DF2, 7 differences between them of over 0.2 eV (0.61 on average) were 25% off, and 100% had the right sign. So rev-vdW-DF2 missed our pass mark (0.2 eV and 25%, with differences under 50% off and 85% right in sign). Trends between faces are barely tested. No measured case had a halogen, a precursor or a large ligand, or was on Mo or a compound.", "In all 26 whole reactions that were checked against tabulated enthalpies (of metal halides, carbonyls and RuO₄), all four methods put the way from the gaseous precursor to the film too far uphill, by a mean 1.6 to 1.9 eV a molecule (47% to 57% of the mean size). Their spread doesn't show this error, and how it's shared among the steps is unknown.", "That check is of clean faces. Among spectators only two values were checked, water's binding among O on Ru and CO's barrier to burning among O on Rh (with 0.44 of a layer, against the measured 0.5), and the mean absolute error was 0.18 eV (20% of the mean size) in rev-vdW-DF2, 0.33 (37%) in r²SCAN+rVV10, 0.18 (21%) in optB88-vdW and 0.27 (30%) in RPBE. These are too few for a pass.", "A lower arrangement may exist. A fragment that is no step's reactant has seldom had such a start.", "Of 161 random states and tops on covered faces, a search twice as long from another seed found one lower by over 0.1 eV for 29 (18%), by 1.12 eV at most, and only a higher one for 25. It found one for 1 of the 2 that had none.", "In 14 random cases with no spin in the narrower cells, VASP's r²SCAN+rVV10 gave the saddles' heights over their two ends within 0.008 eV of this program's on average (1.0% of their mean size), and 0.04 eV at worst."], "search": "The learned potential PET-MAD relaxed 56 starts, and then 48 changes to the lowest. The starts brought the free molecule down onto the layer or into a hole in it, or took its poses from the clean face, so a lower form may lie behind a barrier. Another learned potential relaxed the lowest again. DFT relaxed 5 of the proposed structures.", "reaction": "MoF6(g) → MoF6*", "its_energy_eV": {"covered": {"rev-vdW-DF2": -0.81, "r²SCAN+rVV10": -1.38, "optB88-vdW": -1.04, "RPBE": 0.45, "range": "1.83 eV, 199% of their mean size (0.57 eV without RPBE)", "signs": "differ, but only by RPBE's"}, "clean": {"rev-vdW-DF2": -1.98, "r²SCAN+rVV10": -2.59, "optB88-vdW": -2.22, "RPBE": -1.26}}, "rise_from_the_clean_face_eV": {"rev-vdW-DF2": 1.16, "r²SCAN+rVV10": 1.2, "optB88-vdW": 1.18, "RPBE": 1.71, "range": "0.55 eV, 42% of their mean size (0.04 eV without RPBE)", "signs": "agree"}, "in_rev-vdW-DF2": {"bonded": "F to 1 Mo; F to 1 Si", "bonded_on_the_clean_face": "F to 1 Si (×2); F to 1 Mo", "bonds_to_the_slab_Å": {"F5–Mo(s)": [2.11], "F6–Si(s)": [1.75]}, "own_bonds_Å": {"Mo1–F2": 1.84, "Mo1–F3": 1.84, "Mo1–F4": 1.86, "Mo1–F5": 2.08, "Mo1–F6": 2.19, "Mo1–F7": 1.84}, "bader_charge_e": -1.11, "bader_charges_e": {"Mo1": 2.67, "F2": -0.54, "F3": -0.58, "F4": -0.55, "F5": -0.71, "F6": -0.83, "F7": -0.56}, "work_function_eV": {"the_layer_alone": 5.65, "with_it": 6.04}, "moment_of_the_cell_μB": 1.25, "to_the_nearest_spectators_Å": ["F7–Cl(l) 2.87", "F3–Cl(l) 2.90", "F5–Cl(l) 3.01"], "structure_Å": "Mo1 0.00 0.00 3.12; F2 1.45 -0.19 4.24; F3 -0.24 -1.73 2.52; F4 -1.19 -0.25 4.53; F5 1.17 0.14 1.40; F6 -1.54 0.35 1.59; F7 -0.17 1.83 3.14; Mo(s) 1.09 -0.12 -0.69; Si(s) -1.31 0.82 -0.08; Cl(l) 1.63 3.21 1.38; Cl(l) -2.73 -2.76 1.46; Cl(l) 4.02 1.11 1.50"}, "run_times": ["a search for a fragment's layers with the learned potential PET-MAD (92 atoms): 3,029 s on 16 vCPUs (AMD EPYC).", "anneals by molecular dynamics, and relaxations with a learned potential, and not DFT (82 atoms): 42 s on one shared H100.", "relaxations with a learned potential, and not DFT, 2 runs (82 to 89 atoms): 1 to 2 s each on one shared H100.", "rev-vdW-DF2 relaxation of a slab in our DFT code, 10 runs (82 to 89 atoms): 70 to 334 s each on 16 vCPUs (AMD EPYC).", "rev-vdW-DF2 single point on a slab in our DFT code, with a search for lower electronic states, 4 runs (82 to 89 atoms): 28 to 513 s each on 16 vCPUs (AMD EPYC).", "a search for a fragment's poses with the learned potential PET-MAD (79 atoms): 708 s on 16 vCPUs (AMD EPYC).", "a search for a fragment's poses among spectators with the learned potential PET-MAD (89 atoms): 548 s on 16 vCPUs (AMD EPYC).", "r²SCAN+rVV10 single point on a slab in our DFT code, with a search for lower electronic states, 2 runs (82 to 89 atoms): 188 to 530 s each on 16 vCPUs (AMD EPYC).", "optB88-vdW single point on a slab in our DFT code, with a search for lower electronic states, 2 runs (82 to 89 atoms): 150 to 344 s each on 16 vCPUs (AMD EPYC, Intel Xeon).", "RPBE single point on a slab in our DFT code, with a search for lower electronic states, 2 runs (82 to 89 atoms): 58 to 319 s each on 16 vCPUs (AMD EPYC, Intel Xeon).", "rev-vdW-DF2 force constants of an adsorbate by finite differences in our DFT code, 2 runs (89 atoms): 1,099 to 1,113 s each on 16 vCPUs (Intel Xeon)."]}